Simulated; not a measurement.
{"formula": "Cu2ZnGeSe4", "space_group": "I-42m", "property": "relaxed structure and formation energy", "method": {"name": "r²SCAN", "program": "dft", "known_error": "On compounds other than oxides and halides in our tests, it missed measured formation enthalpies by 0.06 eV per atom and volumes by 1.6% on average. Its competing phases and elements may have used one too. Put on one zero, their energies agreed within 0.13 meV per atom in nine of ten, but about one magnetic run in fifty ended in another state."}, "notes": ["A learned potential took the relaxation's first steps, and DFT finished it. No distortion of lower symmetry was looked for, except any that an order of spins or orbitals brings, so the crystal may be unstable against one.", "The hull is built from a list of measured and predicted phases of these elements, in the same method. Most of those were relaxed by a learned potential and then loosely by DFT, which in a few left the potential's cell as it was.", "In our tests the cohesive energies of 22 transition metals missed by 0.4 eV per atom on average, and a compound carries its elements' errors in proportion.", "The formation energy is relative to fcc Cu, hcp Zn, diamond Ge and trigonal Se.", "r²SCAN puts Cu's and Ag's filled d levels too high, so such a compound's gap is typically 0.6 to 1.1 eV too narrow, and can close."], "caution": "Some of these results are doubtful; see the notes after them.", "structure": {"cell": {"a": 5.58, "c": 11.187}, "sites": [["Cu", "4d", 0, 0.5, 0.25], ["Zn", "2a", 0, 0, 0], ["Ge", "2b", 0, 0, 0.5], ["Se", "8i", 0.2451, 0.2451, 0.3709]], "relaxed_in": "r²SCAN", "before_relaxation": {"source": "a calculated one from the Materials Project", "space_group": "I-42m", "cell": {"a": 5.653, "c": 11.291}, "sites": [["Cu", "4d", 0, 0.5, 0.25], ["Zn", "2a", 0, 0, 0], ["Ge", "2b", 0, 0, 0.5], ["Se", "8i", 0.2456, 0.2456, 0.3699]]}}, "values": {"formation_energy_eV_per_atom": -0.434, "energy_above_hull_meV_per_atom": 8, "cohesive_energy_eV_per_atom": 3.34, "band_gap_eV": 0.09, "gap_is_direct": true, "least_direct_gap_eV": 0.09, "density_g_per_cm3": 5.54, "volume_Å3_per_atom": 21.77, "magnetic_order": "none", "dimensions_of_bonding": 3, "is_polar": false, "nearest_neighbours_Å": {"Cu–Se": 2.39, "Ge–Se": 2.41, "Zn–Se": 2.48}, "neighbours": {"Cu": "4 Se at 2.39 Å [CuSe₄ tetrahedron]", "Zn": "4 Se at 2.48 Å [ZnSe₄ tetrahedron]", "Ge": "4 Se at 2.41 Å [GeSe₄ tetrahedron]", "Se": "2 Cu at 2.39 Å, 1 Ge at 2.41 Å and 1 Zn at 2.48 Å"}, "shortest_distances_of_other_pairs_Å": {"Cu–Cu": 3.95, "Zn–Ge": 3.95, "Cu–Zn": 3.95, "Cu–Ge": 3.95}, "lowest_mixture_of_other_formulas": [{"formula": "Cu5Ge2Se7", "space_group": "C2", "share_of_atoms": 0.7, "formation_energy_eV_per_atom": -0.311, "structure_is_by_analogy": true}, {"formula": "ZnSe", "space_group": "F-43m", "share_of_atoms": 0.25, "formation_energy_eV_per_atom": -0.851, "structure_is_from": "the Materials Project"}, {"formula": "GeSe2", "space_group": "P2_1/c", "share_of_atoms": 0.037, "formation_energy_eV_per_atom": -0.317, "structure_is_from": "the Materials Project"}, {"formula": "Ge", "share_of_atoms": 0.013}], "energy_above_that_mixture_meV_per_atom": 8}, "measured": ["Measured on Cu2ZnGeSe4 (phase not stated): band gap 1.6 eV (direct).", "Measured on ZnCu2GeSe4 (I-4): band gap 1.38 eV (powder, diffuse reflectance).", "Measured on Cu2ZnGeSe4 (phase not stated): band gap 1.63 eV (direct).", "Measured: density 5.5 g/cm³ (tetragonal stannite, observed).", "Measured: density 5.52 g/cm³ (stannite, X-ray).", "Measured: volume 21.73 Å³/atom (diffraction)."], "notes_on_the_results": {"notes": ["With a gap as narrow as this crystal's, r²SCAN can put the wrong valley lowest, as it does in Ge.", "Through its 4 Se, Cu shares corners with 4 Cu (Cu–Se–Cu 111°), 4 Zn and 4 Ge. Through its 4 Se, Zn shares corners with 8 Cu and 4 Ge. Through its 4 Se, Ge shares corners with 8 Cu and 4 Zn.", "Another structure of this formula, one from our own calculations in space group I-4, lies 5 meV per atom below the crystal. That structure has a formation energy of −0.439 eV per atom and 21.8 Å³ per atom, and is listed with 8 atoms in its primitive cell. On its own mesh of k-points, that structure's gap is 0.3 eV in r²SCAN (a full calculation, which looks between those k-points, may find it up to 1 eV narrower, or closed).", "The relaxed crystal is itself among the listed phases, one from the Materials Project, and the Materials Project or the COD lists a sample in its space group.", "No lower state came from starting with parallel spins.", "The band gap is direct, at Γ."]}, "run_times": {"relaxation_and_ground_state": ["r²SCAN single point, 5 runs (8 atoms): from 7 s (200 k-points, light settings) to 16 s (200 k-points, spin-polarised, light settings) on 4 vCPUs, summing to 62 s.", "r²SCAN relaxation (8 atoms, 245 k-points, 4 steps): 13 s on 4 vCPUs (AMD EPYC).", "r²SCAN single point with band energies, 3 runs (8 atoms, 245 k-points): from 11 s (bands at 3 k-points) to 26 s (bands at 114 k-points) on 4 vCPUs (AMD EPYC), summing to 50 s.", "Together these used 8.3 vCPU-minutes."]}}